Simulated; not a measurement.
{"formula": "EuB4O7", "space_group": "Pmn2_1", "property": "orbital make-up of the electronic states", "method": {"name": "r²SCAN, with Löwdin's projections of the states", "program": "our DFT code", "known_error": "In our tests on 61 crystals, our DFT code and VASP agreed within 0.05 eV on a centre and 1 point on a share nine times in ten, but another choice of orbitals often changes a share by 10 to 60% of itself, and typically moves a centre by 0.1 eV, or by 0.3 for an early metal's d and 0.7 for a metal's p."}, "notes": ["Our DFT code projects the states on free atoms' orbitals, made orthogonal by Löwdin's method, and our own script averages over energy, so counts and shares are approximate.", "A shell's centre is the mean energy of the middle 80% of its filled states, over all its element's atoms, and its marks are the means around their 10% and 90% points. Its count includes its share of the bonds, so a formally empty shell has one too.", "Energies are from the valence-band top, and states are counted down to −12 eV. A shell may have gaps between its marks, so its centre is a mean and needn't be a level. Weight in a distant band can pull a mark far out, and the centre too.", "The shares of the highest filled and the lowest empty state are means over any states that are degenerate with them. Those within 0.3 eV can differ, since a flatter band nearby can outweigh that state.", "The rest of the states lies in shells that aren't named, such as most elements' outer s, or in no orbital, as between the atoms. Most metals' empty p shells aren't projected on, so their neighbours' counts and shares take in part of that weight.", "The d shell of Eu is wide enough to take in part of the neighbours' states, so its weight in the filled states can be too high.", "These states are calculated without spin–orbit coupling, which would split Eu 4f.", "The remaining notes are on the crystal's structure and ground state.", "r²SCAN can make the volume of a compound of divalent Eu 5% too small.", "r²SCAN puts europium's filled 4f states too high, so the real gap may be much wider than r²SCAN's.", "r²SCAN can choose the wrong magnetic order, or give one to a crystal that really has none."], "caution": "Some of these results are doubtful; see the notes after them.", "values": {"filled_shells": {"Eu 5d": {"electrons_per_atom": 0.7, "centre_eV": -7.09, "lower_mark_eV": -9.9, "upper_mark_eV": -5.4}, "Eu 4f": {"electrons_per_atom": 7.0, "centre_eV": -0.07, "lower_mark_eV": -0.1, "upper_mark_eV": 0.0}, "B 2p": {"electrons_per_atom": 0.8, "centre_eV": -10.02, "lower_mark_eV": -11.7, "upper_mark_eV": -7.1}, "O 2p": {"electrons_per_atom": 4.1, "centre_eV": -7.49, "lower_mark_eV": -10.9, "upper_mark_eV": -5.4}}, "shares_within_0.3_eV_of_the_valence_band_top_percent": {"Eu 4f": 99}, "shares_within_0.3_eV_of_the_conduction_band_bottom_percent": {"Eu 5d": 84, "O 2p": 4, "B 2p": 3, "the rest": 9}, "shares_of_the_highest_filled_state_percent": {"Eu 4f": 98, "O 2p": 1}, "shares_of_the_lowest_empty_state_percent": {"Eu 5d": 82, "B 2p": 3, "O 2p": 2, "the rest": 13}, "other_spins_edge_below_the_valence_band_top_eV": 4.9, "other_spins_edge_above_the_conduction_band_bottom_eV": 0.87, "top_and_bottom_have_opposite_spins": false}, "structure": {"cell": {"a": 10.723, "b": 4.43, "c": 4.237}, "sites": [["Eu", "2a", 0, 0.2101, 0], ["B", "4b", 0.1216, 0.6739, 0.4721], ["B", "4b", 0.2489, 0.822, 0.9969], ["O", "2a", 0, 0.7723, 0.5786], ["O", "4b", 0.1355, 0.7264, 0.1361], ["O", "4b", 0.1415, 0.3572, 0.544], ["O", "4b", 0.2222, 0.8681, 0.64]], "relaxed_in": "r²SCAN", "starting_structure": "a measured one from the Crystallography Open Database"}, "ground_state": {"method": "r²SCAN", "program": "our DFT code", "energy_above_hull_meV_per_atom": 0, "magnetic_order": "ferromagnetic", "kind_of_order_is_decided_in_this_method": false}, "notes_on_the_results": {"notes": ["What a shell has below the lowest energy that is counted, as in the 2s bands of N, O and F, is left out, so its count can be short. That limit may run through a band here, so the marks and centres of B 2p and O 2p may depend on it.", "The remaining notes are on the crystal's structure and ground state.", "Going by its formulas, the lowest mixture of competing phases holds more trivalent Eu than the crystal does. r²SCAN binds that ion too weakly, and so puts the crystal too low against that mixture.", "The magnetic order is undecided, since the lowest states are too close to rank with confidence.", "The gap depends on the order: in r²SCAN and on the same k-points, another state, with opposed spins and no net moment, has a gap that is 0.21 eV wider."]}, "run_times": {"this_property": ["Our DFT code, r²SCAN single point with density of states (24 atoms, 108 k-points, 1,014-point k-mesh for the density of states, spin-polarised): 2.1 min on 16 vCPUs (AMD EPYC)."]}}